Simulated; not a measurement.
{"formula": "Ni15Zn4Sn", "space_group": "P4/mmm", "property": "electric field gradients and quadrupole couplings", "method": {"name": "r²SCAN", "program": "our DFT code", "known_error": "In our tests on 74 crystals, none a known magnet or with a U, 83 quadrupole couplings lay typically 10% from the measured ones, but small ones can be far off, and in four salts with nearly degenerate d orbitals Fe's Mössbauer splittings were mostly 1.6 to 3 times too large."}, "notes": ["The gradients are for atoms at rest. Vzz is the tensor's principal value of largest size. A coupling is the size of eQVzz/h, for the isotope's tabulated quadrupole moment Q (Stone, IAEA, INDC(NDS)-0833, 2021). A site's number counts its element's sites in the structure's order.", "Spin–orbit coupling is left out, which can move the gradients at and beside Sn. In our tests it moved some heavy elements' by next to nothing, and Bi's in Bi₂Se₃ by over half.", "The gradients are those of the magnetic state, whose order, uneven filling of the orbitals or slight distortion can give a site a gradient or an asymmetry that the structure's symmetry forbids. Where it makes a site's atoms differ, the largest is given. An NQR line leaves out the hyperfine field of that order, which would split it.", "The remaining notes are on the crystal's structure and ground state.", "r²SCAN can give a metal moments that are too large, or that the real one lacks, and can choose the wrong order."], "caution": "Some of these results are doubtful; see the notes after them.", "values": {"sites": {"Ni1": {"Vzz_1e21_V_per_m2": -3.42, "asymmetry": 0.0, "isotope": "61Ni", "quadrupole_coupling_size_MHz": 13.4, "highest_NQR_line_MHz": 6.71}, "Ni2": {"Vzz_1e21_V_per_m2": -0.55, "asymmetry": 0.94, "isotope": "61Ni", "quadrupole_coupling_size_MHz": 2.16, "highest_NQR_line_MHz": 1.23}, "Ni3": {"Vzz_1e21_V_per_m2": 0.12, "asymmetry": 0.0, "isotope": "61Ni", "quadrupole_coupling_size_MHz": 0.464, "highest_NQR_line_MHz": 0.232}, "Ni4": {"Vzz_1e21_V_per_m2": -0.4, "asymmetry": 0.0, "isotope": "61Ni", "quadrupole_coupling_size_MHz": 1.58, "highest_NQR_line_MHz": 0.789}, "Ni5": {"Vzz_1e21_V_per_m2": -1.34, "asymmetry": 0.39, "isotope": "61Ni", "quadrupole_coupling_size_MHz": 5.26, "highest_NQR_line_MHz": 2.7}, "Ni6": {"Vzz_1e21_V_per_m2": 0.6, "asymmetry": 0.24, "isotope": "61Ni", "quadrupole_coupling_size_MHz": 2.35, "highest_NQR_line_MHz": 1.19}, "Zn1": {"Vzz_1e21_V_per_m2": 0.15, "asymmetry": 0.0, "Vzz_axis": "along c", "isotope": "67Zn", "quadrupole_coupling_size_MHz": 0.43, "highest_NQR_line_MHz": 0.129}, "Zn2": {"Vzz_1e21_V_per_m2": 0.11, "asymmetry": 0.0, "Vzz_axis": "along c", "isotope": "67Zn", "quadrupole_coupling_size_MHz": 0.33, "highest_NQR_line_MHz": 0.099}, "Sn": {"Vzz_1e21_V_per_m2": 1.17, "asymmetry": 0.0}}}, "structure": {"cell": {"a": 3.585, "c": 17.642}, "sites": [["Ni", "1a", 0, 0, 0], ["Ni", "2e", 0, 0.5, 0.5], ["Ni", "2g", 0, 0, 0.2055], ["Ni", "2g", 0, 0, 0.402], ["Ni", "4i", 0, 0.5, 0.1081], ["Ni", "4i", 0, 0.5, 0.304], ["Zn", "2h", 0.5, 0.5, 0.2064], ["Zn", "2h", 0.5, 0.5, 0.402], ["Sn", "1c", 0.5, 0.5, 0]], "relaxed_in": "r²SCAN", "starting_structure": "a calculated one from the Alexandria database"}, "ground_state": {"method": "r²SCAN", "program": "our DFT code", "energy_above_hull_meV_per_atom": 26, "magnetic_order": "ferromagnetic", "kind_of_order_is_decided_in_this_method": false}, "notes_on_the_results": {"notes": ["At Zn1, a coarser mesh of k-points changes the gradient by 17%.", "At Zn2, a coarser mesh of k-points changes the gradient by 17%.", "The gradient at Ni1, Ni2, Ni3, Ni4, Ni5 and Ni6 is less sure than the known error says. In our repeats of gradients over 0.3 × 10²¹ V/m² that passed our other checks, our DFT code's and VASP's sizes differed by over a quarter at 17 of 48 sites of Ni and 12 of 44 of Ir, against 4% of all others.", "At Ni1, Ni2, Ni3, Ni4, Ni5, Ni6 and Sn, a coarser mesh of k-points may change the gradient by up to a quarter, or by 0.04 × 10²¹ V/m² where it is small.", "Where the asymmetry is near 1, Vzz's sign and axis say little.", "The remaining notes are on the crystal's structure and ground state.", "The magnetic order is undecided, since the lowest states are too close to rank with confidence."]}, "run_times": {"this_property": ["Our DFT code, r²SCAN single point with electric field gradients, 2 runs (20 atoms, spin-polarised): 97 s (392 k-points) and 3.0 min (900 k-points) on 16 vCPUs (Intel Xeon)."]}}